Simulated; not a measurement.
{"formula": "C14H7N3O6", "space_group": "P2/c", "property": "refractive index and optical absorption", "method": {"name": "r²SCAN+rVV10 by independent particles, moved to HSE06's gap, without excitons, local fields, phonons or spin–orbit coupling", "program": "dft", "known_error": "In our tests on three crystals of molecules or rare-gas atoms the refractive index was 6 to 9% too high, partly because their relaxed cells are denser than the measured ones."}, "notes": ["Local fields, which are strong in a molecule or a molecular ion, would lower the index most along its bonds, and can halve the birefringence, though they hardly changed a carbonate's.", "The onsets rest on HSE06's gap, which is too narrow in such crystals, and leave out excitons, which lower a real edge and so take back much of that error, or reverse it. In our two tests, that gap lay 0.3 and 0.4 eV above the measured edge of absorption.", "Coordinates of k are in the reciprocal axes of the conventional cell.", "The remaining notes are on the crystal's structure and ground state.", "In a crystal of molecules, the gap in r²SCAN+rVV10 was typically 35 to 45% narrower than by G₀W₀ in our tests."], "structure": {"cell": {"a": 5.013, "b": 12.492, "c": 10.428, "beta": 106.83}, "sites": [["C", "2e", 0, 0.0124, 0.25], ["C", "2e", 0, 0.7894, 0.25], ["C", "4g", 0.0823, 0.49, 0.2063], ["C", "4g", 0.0844, 0.3003, 0.2074], ["C", "4g", 0.1458, 0.1882, 0.181], ["C", "4g", 0.1692, 0.3944, 0.1617], ["C", "4g", 0.2281, 0.1529, 0.8238], ["C", "4g", 0.2354, 0.042, 0.8246], ["H", "2e", 0, 0.7031, 0.25], ["H", "4g", 0.1475, 0.435, 0.6724], ["H", "4g", 0.2989, 0.3939, 0.0946], ["H", "4g", 0.4183, -0.0016, 0.8811], ["O", "4g", 0.29, 0.1528, 0.1159], ["O", "4g", 0.3193, 0.1596, 0.5406], ["O", "4g", 0.4608, 0.3097, 0.9044], ["N", "2e", 0, 0.1254, 0.25], ["N", "4g", 0.4742, 0.2118, 0.9024]], "relaxed_in": "r²SCAN+rVV10", "starting_structure": "a measured one from the Crystallography Open Database"}, "values": {"refractive_index_at_long_wavelengths": 1.84, "electronic_permittivity": 3.38, "refractive_index_at_589_nm": 1.91, "refractive_index_at_589_nm_by_polarisation": {"nearly perpendicular to the ab plane": 1.72, "at 6° from a": 1.9, "along b": 2.08}, "birefringence_at_long_wavelengths": 0.315, "birefringence_at_589_nm": 0.351, "abbe_number": 16, "onset_of_direct_absorption_at_1_per_μm_eV": 3.5, "onset_above_band_gap_eV": 0.36, "onset_of_direct_absorption_at_10_per_μm_eV": 4.15, "direct_absorption_at_589_nm_per_μm": 0, "efficiency_of_an_ideal_solar_cell_0.5_μm_thick_by_direct_absorption_percent": 1.3}, "ground_state": {"method": "r²SCAN+rVV10", "program": "dft", "energy_above_hull_meV_per_atom": 435, "magnetic_order": "none"}, "notes_on_the_results": {"notes": ["Every transition is moved up by 0.94 eV, which makes the least direct gap 3.33 eV, as in HSE06. The band gap in HSE06 is 3.14 eV, and without phonons nothing is absorbed between the two.", "The transition across r²SCAN+rVV10's least direct gap, at the zone-boundary point k = (0, 0.5, 0), is weak: its Kane energy 2|p|²/m is 0.08 eV, as a mean over polarisations. The first transition at that point whose mean Kane energy is 1 eV or more lies 1.79 eV higher.", "Some polarisation reaches 1 per μm at 3.33 eV, and at 3.64 eV all of them do, a spread of 0.31 eV. The first polarisation lies at 51° from c and the last along b, 90° apart.", "Up to 10 eV, the mean ε₂, smoothed by 0.1 eV, has 5 peaks, of which the lowest in energy and the most prominent are 4.1 at 4.7 eV, 5.7 at 5.2 eV, 2.2 at 7.6 eV and 1.1 at 8.7 eV.", "Sunlight (AM1.5G) offers 1.2 mA/cm² above the band gap of 3.14 eV, of which a film 500 nm thick on a mirror, with no reflection at its front, absorbs 0.5 by direct transitions. With only the radiative loss of a perfect absorber with that gap, a film's efficiency would be 1.3%."]}, "run_times": {"this_property": ["HSE06 single point with band energies (60 atoms, 20 k-points, bands at 8 k-points): 72 s on 32 vCPUs (Intel Xeon).", "r²SCAN+rVV10 single point with independent-particle optics (60 atoms, 36 k-points, 18-point k-mesh for the optics, 263 bands, k·p interpolation between the k-points): 2.7 min on 16 vCPUs (Intel Xeon).", "r²SCAN+rVV10 single point with independent-particle optics (60 atoms, 36 k-points, 1 k-point for the optics, 79 empty bands): 48 s on 16 vCPUs (Intel Xeon).", "Together these used 95 vCPU-minutes."]}}